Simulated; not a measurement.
{"formula": "Sr6As3N", "space_group": "P2_1/c", "property": "effective masses", "method": {"name": "r²SCAN+rVV10 without spin–orbit coupling or phonons, as the bare bands' conductivity masses, averaged over each edge's carriers at 300 K", "program": "The DFT code and BoltzTraP2 26.3.1", "known_error": "In our tests against HSE06 with spin–orbit coupling, r²SCAN's mean masses were 8% off for the electrons of 12 semiconductors and 13% off for the holes of nine, which were mostly too light."}, "notes": ["A carrier's mass is the harmonic mean over directions.", "The distance to the next band is the least at one k-point, among the states within 0.1 eV of the edge.", "Spin–orbit coupling splits a degenerate valence top, and can make the holes' density-of-states mass lighter.", "Coordinates of k are in the reciprocal axes of the conventional cell."], "caution": "The crystal's structure or ground state is in some doubt; see the notes after the results.", "values": {"electron_mass_mₑ": 0.21, "electron_masses_by_direction_mₑ": {"along b": 0.19, "at 12° from [10−1]": 0.2, "at 23° from the normal to the ab plane": 0.24}, "electron_density_of_states_mass_mₑ": 0.2, "effective_density_of_conduction_states_at_300_K_per_cm3": 2.2e+18, "conduction_bottom_at": "Γ", "distance_to_the_next_conduction_band_eV": 0.61, "hole_mass_mₑ": 2.3, "hole_masses_by_direction_mₑ": {"at 2° from the normal to the ab plane": 1.5, "along b": 2.9, "at 2° from a": 3.4}, "hole_density_of_states_mass_mₑ": 4.5, "effective_density_of_valence_states_at_300_K_per_cm3": 2.4e+20, "valence_top_at": "zone-boundary point k = (0.5, 0.5, −0.5)", "distance_to_the_next_valence_band_eV": 0.0}, "structure": {"cell": {"a": 7.351, "b": 7.825, "c": 12.866, "beta": 124.93}, "sites": [["Sr", "4e", 0.1516, 0.1761, 0.4422], ["Sr", "4e", 0.2633, 0.7091, 0.4349], ["Sr", "4e", 0.389, 0.0546, 0.2685], ["As", "2a", 0, 0, 0], ["As", "4e", 0.2268, 0.0718, 0.7487], ["N", "2d", 0.5, 0, 0.5]], "relaxed_in": "r²SCAN+rVV10", "starting_structure": "a calculated one from the Alexandria database"}, "ground_state": {"method": "r²SCAN+rVV10", "program": "dft", "energy_above_hull_meV_per_atom": 64, "magnetic_order": "none"}, "notes_on_the_results": {"notes": ["Two bands meet at the valence top, to within 5 meV.", "The remaining notes are on the crystal's structure and ground state.", "At its size, the gap in r²SCAN+rVV10 is typically 20 to 40% too narrow, by our tests, and can be under half the real one."]}, "run_times": {"this_property": ["r²SCAN+rVV10 single point with band energies, 6 runs (20 atoms, 18 k-points): from 16 s (bands at 33 k-points) to 53 s (bands at 320 k-points) on 16 vCPUs, summing to 3.7 min.", "BoltzTraP2, band interpolation and Boltzmann transport (20 atoms, 7 bands, 635 irreducible k-points): 18 s on 4 vCPUs (AMD EPYC).", "Together these used 61 vCPU-minutes."]}}